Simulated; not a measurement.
{"formula": "Rb2TiCl4", "space_group": "I4/mmm", "property": "band gap", "method": {"name": "HSE06, without phonons or spin–orbit coupling", "program": "dft", "known_error": "In our tests on 44 magnetic insulators of 3d metals, HSE06 missed the measured gap, mostly an edge of absorption, by 0.7 eV on average, and was usually too wide."}, "notes": ["Whether the gap is direct is judged in the zone of the magnetic cell, which is twice as large as the crystal's primitive cell and folds its bands.", "Excitations within a partly filled d shell can absorb light far below this gap.", "The remaining notes are on the crystal's structure and ground state.", "r²SCAN+U+rVV10 can choose the wrong magnetic order, or give one to a crystal that really has none."], "values": {"band_gap_eV": 2.6, "gap_type": "indirect", "least_direct_gap_eV": 2.74, "sizes_of_the_largest_moments_within_atomic_spheres_μB": {"Ti": 1.54}}, "structure": {"cell": {"a": 5.039, "c": 16.108}, "sites": [["Rb", "4e", 0, 0, 0.359], ["Ti", "2a", 0, 0, 0], ["Cl", "4c", 0, 0.5, 0], ["Cl", "4e", 0, 0, 0.1588]], "relaxed_in": "r²SCAN+U+rVV10 (U = 1.4 eV on Ti)", "starting_structure": "a calculated one from the Alexandria database"}, "ground_state": {"method": "r²SCAN+U+rVV10", "program": "dft", "energy_above_hull_meV_per_atom": 4, "band_gap_eV": 2.02, "magnetic_order": "antiferromagnetic"}, "run_times": {"this_property": ["HSE06 single point with band energies (14 atoms, 3×3×3 k-mesh, bands at 9 k-points, spin-polarised): 51 s on 16 vCPUs (Intel Xeon)."]}}